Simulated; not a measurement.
{"formula": "CaMg14Sb", "space_group": "Amm2", "property": "plasma frequency and Fermi velocity", "method": {"name": "r²SCAN", "program": "The DFT code and BoltzTraP2 26.3.1", "known_error": "In our tests on 28 metals, its plasma frequencies missed the measured ones by 13% in the median and were mostly too high, most of all in the magnets Fe and FeSn, at 1.7 and 2.6 times the measured."}, "notes": ["BoltzTraP2 interpolated the bands from 4992 irreducible k-points. The sums over the Fermi surface are at 300 K, without spin–orbit coupling. The plasma frequency is Drude's, unscreened. All electrons are taken to have one mean free path λ, which isn't calculated. Correlations that make electrons heavier are left out."], "caution": "The crystal's structure or ground state is in some doubt; see the notes after the results.", "values": {"plasma_frequency_eV": 4.13, "rms_fermi_velocity_1e5_m_per_s": 6.24, "resistivity_times_mean_free_path_1e-16_ohm_m2": 19.6, "lowest_plasma_frequency_eV": 3.78, "highest_plasma_frequency_eV": 4.31, "resistivity_times_mean_free_path_along_best_axis_1e-16_ohm_m2": 18.1, "resistivity_times_mean_free_path_along_worst_axis_1e-16_ohm_m2": 22.9}, "structure": {"cell": {"a": 10.486, "b": 6.32, "c": 11.353}, "sites": [["Ca", "2a", 0, 0, 0], ["Mg", "2b", 0.5, 0, 0.0015], ["Mg", "2b", 0.5, 0, 0.4988], ["Mg", "4c", 0.2448, 0, 0.3377], ["Mg", "4c", 0.2591, 0, 0.8355], ["Mg", "4d", 0, 0.2452, 0.75], ["Mg", "4e", 0.5, 0.2466, 0.252], ["Mg", "8f", 0.2602, 0.2505, 0.09], ["Sb", "2a", 0, 0, 0.5092]], "relaxed_in": "r²SCAN", "starting_structure": "a calculated one from the Alexandria database"}, "ground_state": {"method": "r²SCAN", "program": "dft", "energy_above_hull_meV_per_atom": 109, "magnetic_order": "none"}, "notes_on_the_results": {"notes": ["The plasma frequency is 4.31 eV along b, 4.28 along c and 3.78 along a, with a root mean square of 4.13. On their own k-mesh, these sums have 0.39 states per eV and atom at the Fermi level.", "The resistivity times λ is 18.1 × 10⁻¹⁶ Ω m² along b, 18.4 along c and 22.9 along a, with a harmonic mean of 19.6.", "The remaining notes are on the crystal's structure and ground state.", "Learned potentials relaxed some other structures of this formula and put them higher, and DFT didn't calculate them, so one may still be lower."]}, "run_times": {"this_property": ["r²SCAN single point with band energies, 13 runs (16 atoms, 120 k-points): from 17 s (bands at 52 k-points) to 3.0 min (bands at 1,664 k-points) on 16 vCPUs, summing to 18 min.", "BoltzTraP2, band interpolation and Boltzmann transport, 5 runs (16 atoms): from 4 s (8 bands, 52 irreducible k-points) to 20 s (9 bands, 1,745 irreducible k-points) on 4 vCPUs (AMD EPYC), summing to 42 s.", "BoltzTraP2, band interpolation and Boltzmann transport (16 atoms, 9 bands, 4,992 irreducible k-points): 2.0 min on 32 vCPUs (AMD EPYC).", "Together these used 5.8 vCPU-hours."]}}